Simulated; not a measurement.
{"formula": "Ba2H3Br", "space_group": "P-3m1", "property": "orbital make-up of the electronic states", "method": {"name": "r²SCAN, with Löwdin's projections of the states", "program": "our DFT code", "known_error": "In our tests on 61 crystals, our DFT code and VASP agreed within 0.05 eV on a centre and 1 point on a share nine times in ten, but another choice of orbitals often changes a share by 10 to 60% of itself, and typically moves a centre by 0.1 eV, or by 0.3 for an early metal's d and 0.7 for a metal's p."}, "notes": ["Our DFT code projects the states on free atoms' orbitals, made orthogonal by Löwdin's method, and our own script averages over energy, so counts and shares are approximate.", "A shell's centre is the mean energy of the middle 80% of its filled states, over all its element's atoms, and its marks are the means around their 10% and 90% points. Its count includes its share of the bonds, so a formally empty shell has one too.", "Energies are from the valence-band top, and states are counted down to −12 eV, or −17 for Ba 5p and Br 4p. A shell may have gaps between its marks, so its centre is a mean and needn't be a level. Weight in a distant band can pull a mark far out, and the centre too.", "The shares of the highest filled and the lowest empty state are means over any states that are degenerate with them. Those within 0.3 eV can differ, since a flatter band nearby can outweigh that state.", "The rest of the states lies in shells that aren't named, such as most elements' outer s, or in no orbital, as between the atoms. Most metals' empty p shells aren't projected on, so their neighbours' counts and shares take in part of that weight.", "The empty d shell of Ba is projected on for the shares, and not for the counts.", "The d shell of Ba is wide enough to take in part of the neighbours' states, so its weight in the filled states can be too high.", "These states are calculated without spin–orbit coupling, which would split Ba 5p and Br 4p.", "The remaining notes are on the crystal's structure and ground state.", "The gap in r²SCAN is typically 20 to 30% too narrow, by our tests."], "structure": {"cell": {"a": 4.457, "c": 7.623}, "sites": [["Ba", "2d", "1/3", "2/3", 0.1967], ["H", "1a", 0, 0, 0], ["H", "2d", "1/3", "2/3", 0.8481], ["Br", "1b", 0, 0, 0.5]], "relaxed_in": "r²SCAN", "starting_structure": "a measured one from the Crystallography Open Database"}, "values": {"filled_shells": {"Ba 5p": {"electrons_per_atom": 6.0, "centre_eV": -12.72, "lower_mark_eV": -13.1, "upper_mark_eV": -12.5}, "H 1s": {"electrons_per_atom": 1.6, "centre_eV": -1.95, "lower_mark_eV": -2.5, "upper_mark_eV": -1.1}, "Br 4p": {"electrons_per_atom": 5.8, "centre_eV": -3.84, "lower_mark_eV": -4.2, "upper_mark_eV": -3.3}}, "shares_within_0.3_eV_of_the_valence_band_top_percent": {"H 1s": 88, "Ba 5d": 8, "the rest": 4}, "shares_within_0.3_eV_of_the_conduction_band_bottom_percent": {"Ba 5d": 87, "Br 4p": 1, "the rest": 12}, "shares_of_the_highest_filled_state_percent": {"H 1s": 96, "the rest": 4}, "shares_of_the_lowest_empty_state_percent": {"Ba 5d": 89, "the rest": 11}}, "ground_state": {"method": "r²SCAN", "program": "our DFT code", "energy_above_hull_meV_per_atom": 0, "magnetic_order": "none"}, "notes_on_the_results": {"notes": ["The highest energy at which Ba 5p holds most of the states is −12.40 eV, and the next band begins 7.80 eV above that."]}, "run_times": {"this_property": ["Our DFT code, r²SCAN single point with density of states, 2 runs (6 atoms, 196 k-points, 1,568-point k-mesh for the density of states): 15 s each on 4 vCPUs (AMD EPYC).", "Of these, the runs added for the analysis of the shells (methods run: r²SCAN) used 60 vCPU-seconds.", "Of these, the runs added for the analysis of the band edges (methods run: r²SCAN) used 60 vCPU-seconds.", "A calculation may also rest on runs that weren't added for it."]}}